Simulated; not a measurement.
{"formula": "TiF4", "space_group": "C2/c", "property": "lattice thermal conductivity", "of": {"temperature_K": 300}, "method": {"name": "the phonons' Boltzmann equation with three-phonon, four-phonon and isotope scattering, and wave-like tunnelling between branches, on forces from r²SCAN+rVV10", "program": "The DFT code, phono3py 4.13 and FourPhonon 1.3, with our own scripts for the force constants", "known_error": "In our test of r²SCAN+rVV10 near 300 K on 14 crystals of layers or chains, and none of molecules, it was typically a factor of 1.4 from the measured value, and mostly too high."}, "notes": ["The conductivity is a mean over directions, for the perfect lattice as it is at 0 K, whether or not that survives to this temperature.", "The force constants were fitted to the forces in 142 randomly displaced supercells, with Born charges found by perturbation theory with r²SCAN.", "The strongest bonds set the cubic forces' share, which says little of a loosely held atom.", "The carriers' medians are weighted by the heat that each mode carries, and that of the free path needn't be the product of the other two. These medians follow whichever modes still carry the heat, so more scattering can raise them.", "The carriers' speed along a direction is only its part that way, and the figures that name no direction are of the mean.", "Branches are counted from the lowest at each wavevector.", "The phonons' mesh has 990 wavevectors, and a listed mode's share of the heat is that of all its equivalent wavevectors together. The modes nearest Γ also stand for the longer waves that the mesh misses, so their shares, and those of the lowest frequencies, depend on the mesh. The four-phonon rates are sampled at random, so the lifetime and share of a mode that is scattered mostly that way can be far off.", "Tunnelling between branches is in the conductivity, and is left out of the shares of the heat and of the medians.", "An element's sites are numbered in the order in which the structure lists them.", "Wavevectors q are in the reciprocal axes of the conventional cell. After ≡ comes the shortest equivalent one.", "The remaining notes are on the crystal's structure and ground state.", "The gap of a halide in r²SCAN+rVV10 is typically 25 to 35% too narrow, by our tests."], "caution": "Some of these results are doubtful; see the notes after them.", "structure": {"cell": {"a": 5.564, "b": 11.514, "c": 4.853, "beta": 124.2}, "sites": [["Ti", "4e", 0, 0.0907, 0.25], ["F", "8f", 0.2163, 0.0499, 0.7059], ["F", "8f", 0.252, 0.1843, 0.265]], "relaxed_in": "r²SCAN+rVV10", "starting_structure": "a calculated one from the Alexandria database"}, "values": {"conductivity_W_per_m_K": 1.5, "conductivity_by_axis_W_per_m_K": {"a": 1.4, "b": 1.1, "c": 2.5}, "principal_conductivities_W_per_m_K": [0.95, 1.1, 2.5], "isotopically_pure_conductivity_W_per_m_K": 1.5, "conductivity_in_100_nm_grains_W_per_m_K": 1.4, "conductivity_by_axis_within_one_100_nm_grain_W_per_m_K": {"a": 1.3, "b": 1.0, "c": 2.3}, "frequency_below_which_heat_is_carried_in_100_nm_grains_cm-1": {"50%": 58, "90%": 372}, "percent_of_heat_by_the_lowest_three_branches_in_100_nm_grains": 64, "lattice_thermal_diffusivity_mm2_per_s": 0.6, "isochoric_heat_capacity_MJ_per_m3_K": 2.55, "heat_carriers": {"median_free_path_nm": 4.2, "median_speed_km_per_s": 2.0, "median_lifetime_ps": 2.2, "percent_of_heat_capacity_that_carries_half_the_heat": 3.2}, "heat_carriers_along_the_best_direction": {"median_speed_km_per_s": 1.9, "median_lifetime_ps": 2.0, "percent_of_heat_capacity_that_carries_half_the_heat": 2.2}, "heat_carriers_along_the_worst_direction": {"median_speed_km_per_s": 1.3, "median_lifetime_ps": 2.4, "percent_of_heat_capacity_that_carries_half_the_heat": 1.3}, "frequency_below_which_heat_is_carried_cm-1": {"50%": 54, "90%": 348}, "percent_of_heat_by_frequency_cm-1": {"0 to 100": 71, "100 to 200": 7, "200 to 300": 10, "300 to 400": 4, "400 to 500": 0, "500 to 600": 5, "over 600": 4}, "percent_of_heat_by_branch": {"1": 23, "2": 22, "3": 22, "4": 4, "5": 1, "6": 1, "7 to 30": 28}, "modes_that_carry_the_most_heat": [{"branch": 3, "at": "q = (0, 0, 1/11)", "equivalent_wavevectors": 2, "frequency_cm-1": 28, "speed_km_per_s": 4.1, "lifetime_ps": 14, "percent_of_heat": 2.4}, {"branch": 3, "at": "q = (1/9, 0, −1/11)", "equivalent_wavevectors": 2, "frequency_cm-1": 31, "speed_km_per_s": 4.2, "lifetime_ps": 12, "percent_of_heat": 2.2}, {"branch": 3, "at": "q = (1/9, 1/5, −1/11)", "equivalent_wavevectors": 4, "frequency_cm-1": 35, "speed_km_per_s": 4.0, "lifetime_ps": 7.3, "percent_of_heat": 1.9}, {"branch": 3, "at": "q = (0, 1/5, 1/11)", "equivalent_wavevectors": 4, "frequency_cm-1": 36, "speed_km_per_s": 3.8, "lifetime_ps": 5.3, "percent_of_heat": 1.3}, {"branch": 1, "at": "q = (1/9, 0, −1/11)", "equivalent_wavevectors": 2, "frequency_cm-1": 14, "speed_km_per_s": 2.2, "lifetime_ps": 19, "percent_of_heat": 1.0}, {"branch": 2, "at": "q = (0, 1/5, 0)", "equivalent_wavevectors": 2, "frequency_cm-1": 15, "speed_km_per_s": 2.5, "lifetime_ps": 17, "percent_of_heat": 0.9}, {"branch": 2, "at": "q = (0, 1/5, 1/11)", "equivalent_wavevectors": 4, "frequency_cm-1": 22, "speed_km_per_s": 2.2, "lifetime_ps": 9.9, "percent_of_heat": 0.8}, {"branch": 3, "at": "q = (0, 1/5, 0)", "equivalent_wavevectors": 2, "frequency_cm-1": 19, "speed_km_per_s": 3.1, "lifetime_ps": 11, "percent_of_heat": 0.8}], "heat_capacity_weighted_anharmonic_linewidth_percent_of_frequency": 5.3, "that_linewidth_without_four_phonon_scattering_percent": 3.3, "cubic_forces_at_classical_thermal_displacements_percent_of_harmonic": 18, "four_phonon_percent_of_heat_carrying_phonons_scattering": 27, "tunnelling_percent_of_conductivity": 19}, "ground_state": {"method": "r²SCAN+rVV10", "program": "dft", "energy_above_hull_meV_per_atom": 30, "magnetic_order": "none"}, "notes_on_the_results": {"notes": ["The direction of the lowest principal value lies 3° from the normal to b and c.", "Across weak bonds the value is the least sure: in three layered crystals, other random supercells moved it by 11 to 24%, and the ratio of the best direction to the worst by up to 37%. The middle principal value, 1.09, may be too high, since 28% of it is tunnelling between modes, which this method overestimates across weakly bound chains or molecules.", "The conductivity would be 41% higher without four-phonon scattering, and 2% lower in the relaxation-time approximation.", "Our own correction for the longest sound waves, which phono3py's mesh samples poorly, gives 7% of the conductivity.", "The grains' walls are taken to scatter every phonon. The conductivity in grains includes 0.29 W/(m K) of tunnelling, which was calculated again with the walls' scattering added to the modes' widths. The values by axis within one grain include tunnelling.", "Tunnelling isn't calculated again for the mean values without four-phonon scattering and with one isotope of each element, but is held at 0.28 W/(m K).", "By the fitted force constants, the lowest optical mode at Γ is 88 cm⁻¹, with 66% of its kinetic energy on F (50% on F2 and 16% on F1) and 34% on Ti; and the lowest mode of the waves that double the cell, at the zone-boundary point q = (1, 0, 0) ≡ (0, 1, 0), is 35 cm⁻¹, with 79% of its kinetic energy on F (64% on F2 and 15% on F1) and 21% on Ti. Under 40 cm⁻¹ the fit can be off by tens of cm⁻¹, and can hide a weak instability. A mode can be low because its atoms are heavy, so these shares needn't show which atom is held most loosely.", "At 300 K its phonons are strongly damped. Heat then also shifts their frequencies, which is left out, and can change the value by a third or more.", "A separate calculation of its harmonic spectrum, by frozen waves, found no imaginary mode at its own wavevectors.", "The remaining notes are on the crystal's structure and ground state.", "The crystal lies 30 meV per atom above another structure of this formula, one from our own calculations in space group P-42_1m.", "Another structure of this formula, one from the Materials Project in space group Pnma, lies 21 meV per atom below the crystal."]}, "run_times": {"this_property": ["Drawing of randomly displaced supercells: 1 s on 4 vCPUs (AMD EPYC).", "r²SCAN+rVV10 single point, 86 runs: from 10 s (30 atoms, 6 k-points) to 29 s (40 atoms, 2×2×2 k-mesh) on 4 vCPUs (Intel Xeon), summing to 26 min.", "r²SCAN+rVV10 single point, 60 runs: from 3 s (50 atoms, 6 k-points) to 11 s (50 atoms, 12 k-points) on 16 vCPUs, summing to 6.1 min.", "r²SCAN DFPT permittivity and Born charges with their ground state (10 atoms, 75 k-points, further k-points of its own for the field's response): 5 s on 16 vCPUs (Intel Xeon).", "phono3py and FourPhonon, phonon Boltzmann transport with three-phonon scattering and randomly sampled four-phonon processes, after a fit of force constants to given forces (10 atoms, 990 three-phonon q-points): 6.4 min on 16 vCPUs (AMD EPYC).", "Together these used 5.1 vCPU-hours."]}}